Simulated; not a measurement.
{"formula": "Mn2CoAl3", "space_group": "P4/mmm", "property": "optical response and colour of a metal", "method": {"name": "r²SCAN", "program": "dft", "known_error": "In our tests on 21 metals, its reflectance near 633 nm missed the measured one by 4 percentage points in the median, but by 19 to 28 in copper, TiN and AuAl₂, and in an earlier test by 38 in VN."}, "notes": ["The spectrum is that of independent particles, without local fields or spin–orbit coupling. The free electrons' damping isn't calculated, but taken as 0.1 eV. The transitions between bands are smeared by 0.1 eV, and their lifetimes, which would smooth peaks and dips, are left out.", "A reflectance is a flat surface's at normal incidence, and the colour is that of its mirror reflection in daylight. They and ε are means over polarisations. The film is free-standing and has that mean ε, and the sunlight is AM1.5G. The sphere is far smaller than the wavelength, and a value for a range is a mean over photon energy.", "These are the figures of the magnetic order that is given, and can change much with that order. The plasma energy and colour can be far off if the moments are false.", "The lowest plasmon is taken as the first energy at which ε₁ rises through zero with an ε₂ under 2, or under 5 if that zero is sharp. The strongest peak of energy loss can lie far higher. Over 8 eV ε₁ often grazes zero, so the plasmon can be many eV wide, and another zero could have counted. Its energy hasn't been tested against measurement.", "The remaining notes are on the crystal's structure and ground state.", "r²SCAN puts the magnetic metals Cr, Fe and Co too low in energy beside many of their compounds, so one that has been made can seem unstable, most of all where that element is among its competing phases.", "r²SCAN can give a metal moments that are too large, or that the real one lacks, and can choose the wrong order.", "r²SCAN's large moments on Mn made several metals' volumes over 5% too large in our tests."], "structure": {"cell": {"a": 2.798, "c": 9.961}, "sites": [["Mn", "2g", 0, 0, 0.3206], ["Co", "1a", 0, 0, 0], ["Al", "1d", 0.5, 0.5, 0.5], ["Al", "2h", 0.5, 0.5, 0.1431]], "relaxed_in": "r²SCAN", "starting_structure": "a calculated one from the Alexandria database"}, "values": {"unscreened_plasma_energy_of_free_electrons_eV": 3.04, "least_unscreened_plasma_energy_over_polarisations_eV": 2.95, "polarisation_of_plasmon_and_onset": "none, as they are those of the mean ε", "lowest_plasmon_eV": 18.49, "interband_onset_eV": null, "reflectance_percent": {"450 nm": 46, "550 nm": 48, "633 nm": 52, "650 nm": 52}, "permittivity_at_633_nm": {"ε1": 0.21, "ε2": 18}, "interband_ε2": {"0.5 eV": 97, "0.75 eV": 56, "1 eV": 30, "1.25 eV": 26, "1.5 eV": 22, "2 eV": 17, "3 eV": 13, "5 eV": 8.5}, "colour_CIELAB": {"L*": 75, "a*": 2, "b*": 3, "C*": 4}, "sunlight_absorbed_by_an_opaque_piece_percent": 44, "daylight_through_a_10_nm_film_percent": 29, "width_of_hyperbolic_range_eV": 0.0, "absorption_of_a_small_sphere_in_water_um2_per_um3": {"400 to 700 nm": 17, "700 to 1350 nm": 5.8}, "mean_interband_ε2_from_800_to_2500_nm": 41}, "ground_state": {"method": "r²SCAN", "program": "dft", "energy_above_hull_meV_per_atom": 14, "magnetic_order": "antiferromagnetic"}, "notes_on_the_results": {"notes": ["The free electrons' plasma energy is 3.04 eV (2.9 across c and 3.2 along c). The mean ε₁ first rises through zero at 0.34 eV, but with an ε₂ of 115 that is too damped to count as a plasmon. The lowest zero that is sharp, or has little loss, is the plasmon at 18.49 eV.", "Up to 8 eV, the mean ε₂ of the transitions between bands has a local peak of 11 at 5.9 eV. It is already over 1 at 0.3 eV, the lowest energy that is looked at, so no onset is given. A clear window, in which it stays under 1 just above the plasmon, is looked for only where the plasmon lies under 5 eV.", "At 633 nm, by axis, ε is 1.5 + 19i across c and −2.4 + 15i along c.", "The absorption of a small sphere of it in water has no strong, clear peak between 0.5 and 5 eV, but rises to 42 μm² per μm³ by 5 eV. The sphere's plasmon needs ε₁ near −3.5 and a small ε₂.", "From 0.98 eV to 2.36 eV, ε₁ is negative for one polarisation and positive for another, and that is the widest of several such stretches. But to count as hyperbolic it has to be larger in size than ε₂ in both, and no such range is 0.05 eV wide. Within that stretch it comes nearest at 1.84 eV, where ε is 2.1 + 19i across c and −3.1 + 15i along c."]}, "run_times": {"this_property": ["r²SCAN single point with independent-particle optics (12 atoms, 648 k-points, 80 empty bands, spin-polarised): 11 min on 16 vCPUs (AMD EPYC)."]}}